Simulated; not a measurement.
{"material": "amorphous HfO₂", "defect": "Os in place of Hf", "method": "These results are calculated by density functional theory, in the hybrid HSE06 unless a key names another functional. The film is modelled by 6 periodic cells, with no surface, which were chosen from 12 for a low energy and a wide gap. First the learned potential PET-MAD-S 1.6 quenched them from the melt at about 70 K/ps, with springs to keep hot anions from pairing. r²SCAN then aged each by keeping whichever of over 100 local disturbances lowered it, and r²SCAN+rVV10 relaxed it to zero stress. Plain r²SCAN then relaxed its atoms once more. Each site is a random Hf atom of a cell. The film only relaxes about the defect, and isn't melted or annealed with it, so an impurity that was there during growth may be bonded otherwise. Our plane-wave PAW DFT code relaxed each charge at fixed volume and spin, first in r²SCAN (500 eV) from distorted starts and from the neighbouring charges' structures, and then in HSE06 (450 eV) from the best of those, at Γ. Spin–orbit coupling and zero-point motion are left out. Charged cells have Kumagai and Oba's correction, and vertical levels that of Gake et al., both in our own code, with the film's dielectric constants from perturbation theory in r²SCAN, at Γ in one to three of its cells.", "known_error": "In our tests, mostly on vacancies, H and main-group guests in oxides and nitrides, a site's thermodynamic level in HSE06 moved by 0.05 eV in VASP at the same structures (root mean square), by 0.2 in a cell four times as large, and by 0.2 with 60% more starts, which moved a mean of six sites by 0.1. Most hardly moved, and a few by 1 eV or more. Those starts moved HSE06's vertical levels by 0.4 eV, and formation energies in both HSE06 and r²SCAN by 0.2, apart from two sites in Si₃N₄. Where we compared them, HSE06's gaps of such cells lay from about 1.5 eV under measured ones (SiO₂ and AlN) to about 1 over (Nb₂O₅), so whether a level near an edge is in a real film's gap isn't settled.", "check_against_measurements": "In HSE06, eleven vertical levels in amorphous oxides were 0.9 eV from measured absorption, photoemission and detrapping energies (root mean square), which misses our bar of 0.6, though an absorption also has the attraction that these leave out. The error in a change was 1.2 eV, against 2.1 for predicting none. HSE06's thermodynamic levels in two silicate glasses failed against redox potentials in melts: under 80% of pairs were in order, and changes were worse than predicting none. A melt compensates each charge and these cells don't, and the errors follow the defect's charge, by about 1 eV for each unit.", "definitions": "A level is the Fermi level at which two relaxed charges are equal in energy, whatever barrier lies between them. A vertical level keeps the atoms of its first charge, and has no attraction between electron and hole. Each method's edges are its own highest filled and lowest empty levels of the same cell with nothing added. They can be tail states, and they and the film's own traps can lie on the miscoordinated atoms that a fast quench leaves. U is the level at which a charge gains an electron less that at which it loses one. It is given only at sites where every carrier is on or beside the defect, and the spin on the Os changes in both steps with no bond between anions made or broken, so its mean needn't be the difference of the mean levels. A carrier counts as spread if under about half of it lies in a sphere of 15 atoms' volume. So small a cell can't hold a shallow, hydrogen-like state. A state with no unpaired electron is spin-restricted. Each method has its own state of each charge, which is the lowest that it found, except that one with a spread carrier has to be 0.7 eV lower to count, and one with a carrier trapped elsewhere 0.5 eV. Charges that weren't tried can be lower, as the film itself can trap further carriers. A bond is any contact within 0.45 Å of the covalent radii's sum that no third atom bridges at over 80°. Formation energies have the Fermi level at the method's own valence edge, and exchange atoms with hcp Os and hcp Hf. They leave out what the glass itself gained, where undoing the defect shows a gain. If the Os held all the change, its formal valence would be the charge plus 4.", "charges_tried": ["+2", "+1", "0", "−1", "−2"], "sites": 6, "levels": [{"charges": "+2/+1", "above_valence_edge_in_hse06_ev": {"mean": 1.62, "standard_deviation": 0.15, "sites": 6}, "below_conduction_edge_in_hse06_ev": {"mean": 3.99, "standard_deviation": 0.25, "sites": 6}, "above_valence_edge_by_site_in_hse06_ev": [1.49, 1.84, 1.58, 1.75, 1.46, 1.63], "above_valence_edge_in_r2scan_ev": {"mean": 1.08, "standard_deviation": 0.15, "sites": 6}}, {"charges": "+1/0", "above_valence_edge_in_hse06_ev": {"mean": 2.71, "standard_deviation": 0.13, "sites": 6}, "below_conduction_edge_in_hse06_ev": {"mean": 2.91, "standard_deviation": 0.13, "sites": 6}, "above_valence_edge_by_site_in_hse06_ev": [2.78, 2.58, 2.77, 2.58, 2.65, 2.9], "above_valence_edge_in_r2scan_ev": {"mean": 2.08, "standard_deviation": 0.13, "sites": 6}}, {"charges": "0/−1", "above_valence_edge_in_hse06_ev": {"mean": 3.48, "standard_deviation": 0.22, "sites": 6}, "below_conduction_edge_in_hse06_ev": {"mean": 2.13, "standard_deviation": 0.19, "sites": 6}, "above_valence_edge_by_site_in_hse06_ev": [3.75, 3.18, 3.36, 3.36, 3.61, 3.63], "above_valence_edge_in_r2scan_ev": {"mean": 2.74, "standard_deviation": 0.2, "sites": 6}}, {"charges": "−1/−2", "above_valence_edge_in_hse06_ev": {"mean": 3.99, "standard_deviation": 0.16, "sites": 6}, "below_conduction_edge_in_hse06_ev": {"mean": 1.63, "standard_deviation": 0.22, "sites": 6}, "above_valence_edge_by_site_in_hse06_ev": [4.06, 3.9, 3.73, 4.14, 4.01, 4.12], "above_valence_edge_in_r2scan_ev": {"mean": 3.19, "standard_deviation": 0.16, "sites": 6}}], "vertical_levels": [{"from_charge": "+2", "to_charge": "+1", "above_valence_edge_in_hse06_ev": {"mean": 2.89, "standard_deviation": 0.34, "sites": 6}, "below_conduction_edge_in_hse06_ev": {"mean": 2.73, "standard_deviation": 0.42, "sites": 6}, "above_valence_edge_by_site_in_hse06_ev": [2.48, 3.33, 2.97, 3.22, 2.65, 2.66]}, {"from_charge": "+1", "to_charge": "+2", "above_valence_edge_in_hse06_ev": {"mean": 0.4, "standard_deviation": 0.21, "sites": 6}, "below_conduction_edge_in_hse06_ev": {"mean": 5.21, "standard_deviation": 0.25, "sites": 6}, "above_valence_edge_by_site_in_hse06_ev": [0.55, 0.51, 0.27, 0.08, 0.38, 0.64]}, {"from_charge": "+1", "to_charge": "0", "above_valence_edge_in_hse06_ev": {"mean": 3.67, "standard_deviation": 0.13, "sites": 6}, "below_conduction_edge_in_hse06_ev": {"mean": 1.95, "standard_deviation": 0.17, "sites": 6}, "above_valence_edge_by_site_in_hse06_ev": [3.68, 3.73, 3.72, 3.48, 3.58, 3.84]}, {"from_charge": "0", "to_charge": "+1", "above_valence_edge_in_hse06_ev": {"mean": 1.72, "standard_deviation": 0.17, "sites": 6}, "below_conduction_edge_in_hse06_ev": {"mean": 3.89, "standard_deviation": 0.15, "sites": 6}, "above_valence_edge_by_site_in_hse06_ev": [1.89, 1.43, 1.69, 1.68, 1.74, 1.9]}, {"from_charge": "0", "to_charge": "−1", "above_valence_edge_in_hse06_ev": {"mean": 4.46, "standard_deviation": 0.19, "sites": 6}, "below_conduction_edge_in_hse06_ev": {"mean": 1.15, "standard_deviation": 0.21, "sites": 6}, "above_valence_edge_by_site_in_hse06_ev": [4.7, 4.31, 4.28, 4.35, 4.46, 4.68]}, {"from_charge": "−1", "to_charge": "0", "above_valence_edge_in_hse06_ev": {"mean": 2.4, "standard_deviation": 0.24, "sites": 6}, "below_conduction_edge_in_hse06_ev": {"mean": 3.22, "standard_deviation": 0.24, "sites": 6}, "above_valence_edge_by_site_in_hse06_ev": [2.78, 2.12, 2.23, 2.33, 2.39, 2.56]}, {"from_charge": "−1", "to_charge": "−2", "above_valence_edge_in_hse06_ev": {"mean": 5.02, "standard_deviation": 0.14, "sites": 6}, "below_conduction_edge_in_hse06_ev": {"mean": 0.6, "standard_deviation": 0.18, "sites": 6}, "above_valence_edge_by_site_in_hse06_ev": [5.26, 4.89, 5.01, 5.05, 4.85, 5.06]}, {"from_charge": "−2", "to_charge": "−1", "above_valence_edge_in_hse06_ev": {"mean": 2.95, "standard_deviation": 0.34, "sites": 6}, "below_conduction_edge_in_hse06_ev": {"mean": 2.67, "standard_deviation": 0.4, "sites": 6}, "above_valence_edge_by_site_in_hse06_ev": [2.99, 2.82, 2.32, 3.24, 3.15, 3.18]}], "u_by_charge_in_hse06_ev": {"+1": {"mean": 1.09, "standard_deviation": 0.24, "sites": 6}, "0": {"mean": 0.77, "standard_deviation": 0.17, "sites": 6}, "−1": {"mean": 0.51, "standard_deviation": 0.19, "sites": 6}}, "states_in_hse06": [{"charge": "+2", "sites_by_where_its_carriers_lie": {"on or beside the defect": 6}, "sites_where_it_is_the_lowest_of_the_charges_tried_somewhere_in_the_gap": 6, "sites_by_unpaired_electrons": {"2": 6}, "sites_by_element_with_most_spin": {"Os": 6}, "spin_on_the_added_Os_where_the_state_has_unpaired_electrons": {"mean": 1.25, "standard_deviation": 0.03, "sites": 6}, "bonds_of_the_added_Os": {"O": {"mean_number": 6.0, "mean_length_angstrom": 1.92}}, "formation_energy_in_r2scan_ev": {"mean": 6.17, "standard_deviation": 0.39, "sites": 6}}, {"charge": "+1", "sites_by_where_its_carriers_lie": {"on or beside the defect": 6}, "sites_where_it_is_the_lowest_of_the_charges_tried_somewhere_in_the_gap": 6, "sites_by_unpaired_electrons": {"3": 6}, "sites_by_element_with_most_spin": {"Os": 6}, "spin_on_the_added_Os_where_the_state_has_unpaired_electrons": {"mean": 2.01, "standard_deviation": 0.04, "sites": 6}, "bonds_of_the_added_Os": {"O": {"mean_number": 6.0, "mean_length_angstrom": 1.96}}, "formation_energy_in_r2scan_ev": {"mean": 7.25, "standard_deviation": 0.33, "sites": 6}}, {"charge": "0", "sites_by_where_its_carriers_lie": {"on or beside the defect": 6}, "sites_where_it_is_the_lowest_of_the_charges_tried_somewhere_in_the_gap": 6, "sites_by_unpaired_electrons": {"2": 6}, "sites_by_element_with_most_spin": {"Os": 6}, "spin_on_the_added_Os_where_the_state_has_unpaired_electrons": {"mean": 1.45, "standard_deviation": 0.05, "sites": 6}, "bonds_of_the_added_Os": {"O": {"mean_number": 6.0, "mean_length_angstrom": 2.02}}, "formation_energy_in_r2scan_ev": {"mean": 9.33, "standard_deviation": 0.34, "sites": 6}}, {"charge": "−1", "sites_by_where_its_carriers_lie": {"on or beside the defect": 6}, "sites_where_it_is_the_lowest_of_the_charges_tried_somewhere_in_the_gap": 6, "sites_by_unpaired_electrons": {"1": 6}, "sites_by_element_with_most_spin": {"Os": 6}, "spin_on_the_added_Os_where_the_state_has_unpaired_electrons": {"mean": 0.79, "standard_deviation": 0.03, "sites": 6}, "bonds_of_the_added_Os": {"O": {"mean_number": 6.0, "mean_length_angstrom": 2.08}}, "formation_energy_in_r2scan_ev": {"mean": 12.07, "standard_deviation": 0.33, "sites": 6}}, {"charge": "−2", "sites_by_where_its_carriers_lie": {"on or beside the defect": 6}, "sites_where_it_is_the_lowest_of_the_charges_tried_somewhere_in_the_gap": 6, "sites_by_unpaired_electrons": {"0": 5, "2": 1}, "sites_by_element_with_most_spin": {"Os": 1}, "spin_on_the_added_Os_where_the_state_has_unpaired_electrons": {"mean": 1.66, "sites": 1}, "bonds_of_the_added_Os": {"O": {"mean_number": 5.5, "mean_length_angstrom": 2.12}}, "formation_energy_in_r2scan_ev": {"mean": 15.26, "standard_deviation": 0.33, "sites": 6}}], "film": {"cells": 6, "atoms_in_a_cell": {"Hf": 36, "O": 72}, "atoms_of_all_its_cells_by_number_of_bonds_in_r2scan": {"Hf": {"5": 4, "6": 77, "7": 113, "8": 20, "9": 2}, "O": {"2": 9, "3": 265, "4": 152, "5": 6}}, "density_in_r2scan_rvv10_g_per_cm3": 9.64, "static_dielectric_constant_in_r2scan": 19.14, "electronic_dielectric_constant_in_r2scan": 4.52, "gap_in_hse06_ev": 5.62, "gap_in_r2scan_ev": 4.49, "cells_found_to_trap_one_hole_stably_with_nothing_added_in_hse06": "6 of 6", "level_of_that_hole_above_valence_edge_in_hse06_ev": {"mean": 1.0, "standard_deviation": 0.14, "sites": 6}, "cells_found_to_trap_one_electron_stably_with_nothing_added_in_hse06": "5 of 5", "level_of_that_electron_above_valence_edge_in_hse06_ev": {"mean": 5.04, "standard_deviation": 0.13, "sites": 5}}, "run_times": ["a batch of r²SCAN relaxations in our DFT code, 164 runs (108 atoms): 16 to 865 s each on 16 vCPUs (AMD EPYC, Intel Xeon).", "a batch of HSE06 relaxations in our DFT code, 49 runs (108 atoms): 36 to 1,330 s each on 16 vCPUs (AMD EPYC).", "a batch of HSE06 single points in our DFT code, 6 runs (108 atoms): 1,055 to 1,303 s each on 16 vCPUs (AMD EPYC)."]}